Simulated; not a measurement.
{"reaction": "AuCl(N2) → AuCl + N2", "what": "Loss of N2 from chloro(dinitrogen)gold as a neutral molecule, in the gas", "ligands": {"N2": "dinitrogen"}, "about": "Each species is calculated as one uncharged molecule in vacuum, in its lowest form found, whatever its form in a real solid, liquid or vapour. Molecules are chosen to fill series, and some have never been made.", "series": ["Loss of N2 from MCl(N2) as a neutral molecule, in the gas", "Loss of L from AuClL as a neutral molecule, in the gas"], "method": {"program": "The DFT code, in Gaussian basis sets, with all electrons and scalar relativity (X2C).", "structures": "Shapes, conformers and spins were searched with the learned potential OrbMol-v2. The lowest few of each spin were then relaxed in PBE0-D3(BJ), which also gave the harmonic vibrations. That used x2c-TZVPPall on C and H, and the energies' basis on other atoms.", "energies": "Single points on those structures, each with a search for lower electronic states, in x2c-TZVPPall (quadruple zeta from K on) with added diffuse functions, and with no counterpoise correction. Open shells are unrestricted, and so is a singlet where that lowers it. Each species has the spin that is lowest in ωB97M-V, which is the main method. ωB97M(2) is a double hybrid. Its second-order term can fail badly for a partly filled d shell, above all in the first row.", "CCSD(T)": "On restricted Hartree–Fock orbitals, in x2c-TZVPPall, plus MP2's change on going to x2c-QZVPPall with added diffuse functions. Hf to Hg instead have cc-pwCVTZ-PP and cc-pwCVQZ-PP, with core potentials. The valence is correlated, with any shells just under it, and the rest is frozen. It isn't extrapolated to a complete basis.", "thermal_terms": "An ideal gas at 1 bar, of rigid rotors with PBE0-D3(BJ)'s unscaled harmonic vibrations. The entropy of modes under about 100 cm⁻¹ is damped by Grimme's formula. Only one conformer counts, so entropies and free energies of floppy molecules are rough. All the methods share these terms, and the spin–orbit shift.", "charges_and_bond_orders": "Intrinsic charges and spin populations come from the DFT code's own form of intrinsic atomic orbitals, and bond orders are Wiberg–Mayer indices in similar orbitals.", "spin_orbit_coupling": "Its shift is that of self-consistent two-component PBE0, in a triple-zeta basis with spin–orbit core potentials on heavy atoms. A light degenerate radical has its first-order lowering instead, and a free F, Cl or Br atom has its hydride's shift plus that lowering (an atom's from the DFT code's built-in PBE atom)."}, "check_against_measurements": "On 25 measured binding enthalpies of neutral ligands (mostly CO on transition metals, and amines and ethers on group 13), ωB97M-V is off by a mean of 13 kJ/mol (12%), and misses the marks that were set beforehand. Its changes between like molecules are 52% off, and 23 of the 27 clear ones have the right sign. The other methods' mean errors are PBE0-D3(BJ) 14% (a miss), r²SCAN-D4 17% (a miss), ωB97M(2) 27% (a miss), CCSD(T) 9.9% on 18. CCSD(T)'s leaves out 2 cases with a free Cu atom or opposed spins, withheld by a rule made after this check showed that such values can be far off.", "check_of_the_search": "Of 139 random reactions that were searched again, with 2.5 times the effort and other random starts, 0 of 263 species and 2 of 32 saddles came out over 4 kJ/mol lower. The largest fall in a barrier was 41 kJ/mol (13%). The reaction enthalpies moved by a mean of 0.1 kJ/mol (0.04%). That leaves out 1 whose repeat hadn't ended.", "products_less_reactants": {"enthalpy_at_298_K_kJ_per_mol": {"ωB97M-V": 95.8, "PBE0-D3(BJ)": 117.6, "r²SCAN-D4": 137.6, "ωB97M(2)": 110.5, "CCSD(T)": 106.3}, "agreement": "The 5 values agree on its sign. They span 42 kJ/mol, or 44% of ωB97M-V's.", "its_parts_kJ_per_mol": {"ωB97M-V electronic energy": 98.0, "spin–orbit shift": 3.1, "PBE0-D3(BJ) zero-point energy": -7.3, "heating to 298 K": 2.0}, "PBE0-D3(BJ)_entropy_at_298_K_J_per_mol_K": 142, "ωB97M-V_Gibbs_energy_at_1_bar_kJ_per_mol": {"298 K": 54, "500 K": 24, "700 K": -5}, "D3(BJ)_dispersion's_part_of_PBE0's_value_kJ_per_mol": 4.3}, "the_broken_bond_in_PBE0-D3(BJ)": {"ligand": "N2", "distances_Å": {"Au–N": 1.949}, "bond_order": 0.46, "relaxed_force_constant_N_per_m": 213, "ligand's_intrinsic_charge_e": 0.03, "ligand's_Bader_charge_e": -0.02, "electronic_energy_to_part_the_unrelaxed_fragments_kJ_per_mol": 121, "their_relaxation_afterwards_kJ_per_mol": {"the rest": 0, "the ligand": 0}}, "ceilings_on_the_rate": {"method": "A rough ceiling, as no path was searched: the equilibrium constant, times the rate at which the two products would rejoin if every collision of hard spheres 5 Å across did so, and at most kT/h. A barrier to rejoining, a change of spin or the need to line up makes the real rate lower, perhaps by powers of ten. It's the forward rate alone, in the high-pressure limit, so a small molecule at a reactor's pressure can be far slower, and a surface far faster. The rates aren't checked against measurements, and an error of 10 kJ/mol changes one 8-fold at 300 °C. The methods share their entropies, whose error can be tenfold too, and isn't in the spread.", "200 °C": {"log10_of_the_rate_per_s": {"ωB97M-V": 6.8, "PBE0-D3(BJ)": 4.4, "r²SCAN-D4": 2.2, "ωB97M(2)": 5.2, "CCSD(T)": 5.6}, "spread_across_methods_in_powers_of_ten": 4.6, "in_ωB97M-V": {"set_by": "the products' parting", "ΔH_kJ_per_mol": 94, "log10_of_the_prefactor_of_exp(−ΔH/RT)_per_s": 17.2}}, "300 °C": {"log10_of_the_rate_per_s": {"ωB97M-V": 8.6, "PBE0-D3(BJ)": 6.6, "r²SCAN-D4": 4.8, "ωB97M(2)": 7.3, "CCSD(T)": 7.7}, "spread_across_methods_in_powers_of_ten": 3.8, "in_ωB97M-V": {"set_by": "the products' parting", "ΔH_kJ_per_mol": 93, "log10_of_the_prefactor_of_exp(−ΔH/RT)_per_s": 17.1}}, "400 °C": {"log10_of_the_rate_per_s": {"ωB97M-V": 9.9, "PBE0-D3(BJ)": 8.2, "r²SCAN-D4": 6.6, "ωB97M(2)": 8.8, "CCSD(T)": 9.1}, "spread_across_methods_in_powers_of_ten": 3.2, "in_ωB97M-V": {"set_by": "the products' parting", "ΔH_kJ_per_mol": 92, "log10_of_the_prefactor_of_exp(−ΔH/RT)_per_s": 17.0}}}, "species": [{"species": "AuCl(N2)", "name": "chloro(dinitrogen)gold", "formula": "AuClN2", "spin": "singlet", "starts_relaxed": {"by the learned potential": 32, "by DFT, until clearly higher": 3}, "in_PBE0-D3(BJ)": {"bonds_to_the_centre": [{"ligand": "Cl", "count": 1, "distances_Å": {"Au–Cl": 2.202}, "bond_order": 0.65, "relaxed_force_constant_N_per_m": 283, "ligand's_intrinsic_charge_e": -0.53}, {"ligand": "N2", "count": 1, "distances_Å": {"Au–N": 1.949}, "bond_order": 0.46, "relaxed_force_constant_N_per_m": 213, "ligand's_intrinsic_charge_e": 0.03}], "angles_degrees": {"Cl–Au–N": [180]}, "centre's_charge_e": {"intrinsic": 0.49, "Bader": 0.46}, "dipole_moment_D": 4.24, "highest_filled_level_eV": -8.06, "orbital_gap_eV": 5.79, "zero_point_energy_kJ_per_mol": 24.4, "entropy_at_298_K_J_per_mol_K": 302, "strongest_harmonic_infrared_bands_[cm⁻¹,km/mol]": [[353, 2], [369, 30], [414, 4], [2417, 187]], "atoms_Å": "Au 0.000 0.000 0.000; Cl -1.304 1.745 0.323; N 1.154 -1.544 -0.286; N 1.802 -2.411 -0.446"}}, {"species": "AuCl", "name": "gold monochloride", "formula": "AuCl", "spin": "singlet", "spins_tried": ["singlet", "triplet"], "starts_relaxed": {"by the learned potential": 14, "by DFT, until clearly higher": 2}, "in_PBE0-D3(BJ)": {"bonds_to_the_centre": [{"ligand": "Cl", "count": 1, "distances_Å": {"Au–Cl": 2.212}, "bond_order": 0.87, "relaxed_force_constant_N_per_m": 243, "ligand's_intrinsic_charge_e": -0.42}], "centre's_charge_e": {"intrinsic": 0.42, "Bader": 0.36}, "dipole_moment_D": 3.75, "highest_filled_level_eV": -8.01, "orbital_gap_eV": 4.24, "zero_point_energy_kJ_per_mol": 2.2, "entropy_at_298_K_J_per_mol_K": 252, "strongest_harmonic_infrared_bands_[cm⁻¹,km/mol]": [[371, 10]], "atoms_Å": "Au 0.000 0.000 0.000; Cl 0.393 0.899 1.983"}}, {"species": "N2", "name": "nitrogen", "formula": "N2", "smiles": "N#N", "spin": "singlet"}], "run_times": ["search over shapes, conformers and spins, with the learned potential OrbMol-v2, 3 runs (2 to 4 atoms): 10 to 23 s each on 4 vCPUs (AMD EPYC, Intel Xeon).", "PBE0-D3(BJ) relaxations and vibrations, in the DFT code, 3 runs (2 to 4 atoms): 4 to 321 s each on 4 vCPUs (AMD EPYC).", "single points in four functionals, with PBE0's charges and bond orders, in the DFT code, 3 runs (2 to 4 atoms): 9 to 71 s each on 4 vCPUs (AMD EPYC).", "PBE0 single points without and with spin–orbit coupling, in the DFT code, 3 runs (2 to 4 atoms): 3 to 8 s each on 4 vCPUs (AMD EPYC).", "CCSD(T) in a triple-zeta basis, and MP2 in a quadruple-zeta one, in the DFT code, 2 runs (2 to 4 atoms): 7 to 24 s each on 8 vCPUs (AMD EPYC).", "CCSD(T) in a triple-zeta basis, and MP2 in a quadruple-zeta one, in the DFT code (2 atoms): 3 s on 4 vCPUs (AMD EPYC).", "PBE0-D3(BJ) single points of the two unrelaxed fragments, in the DFT code (2 atoms): 16 s on 4 vCPUs (AMD EPYC)."]}